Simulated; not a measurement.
{"formula": "LiB13C2", "space_group": "Imma", "property": "effective masses", "method": {"name": "r²SCAN without spin–orbit coupling or phonons, as the bare bands' conductivity masses, averaged over each edge's carriers at 300 K", "program": "The DFT code and BoltzTraP2 26.3.1", "known_error": "In our tests against HSE06 with spin–orbit coupling, r²SCAN's mean masses were 8% off for the electrons of 12 semiconductors and 13% off for the holes of nine, which were mostly too light."}, "notes": ["A carrier's mass is the harmonic mean over directions.", "The distance to the next band is the least at one k-point, among the states within 0.1 eV of the edge.", "Coordinates of k are in the reciprocal axes of the conventional cell.", "The remaining notes are on the crystal's structure and ground state.", "The gap in r²SCAN is typically 20 to 30% too narrow, by our tests."], "values": {"electron_mass_mₑ": 0.93, "electron_masses_by_direction_mₑ": {"along b": 0.67, "along a": 0.75, "along c": 2.4}, "electron_density_of_states_mass_mₑ": 1.9, "effective_density_of_conduction_states_at_300_K_per_cm3": 6.6e+19, "conduction_bottom_at": "near k = (0.22, 0, 0)", "distance_to_the_next_conduction_band_eV": 0.1, "hole_mass_mₑ": 1.1, "hole_masses_by_direction_mₑ": {"along b": 0.82, "along c": 1.1, "along a": 1.4}, "hole_density_of_states_mass_mₑ": 1.6, "effective_density_of_valence_states_at_300_K_per_cm3": 4.9e+19, "valence_top_at": "zone-boundary point k = (0, 1, 0)", "distance_to_the_next_valence_band_eV": 0.22}, "structure": {"cell": {"a": 5.664, "b": 10.81, "c": 8.028}, "sites": [["Li", "4e", 0, 0.25, 0.1962], ["B", "4e", 0, 0.25, 0.8641], ["B", "8h", 0, 0.0738, 0.6772], ["B", "8h", 0, 0.1667, 0.4878], ["B", "16j", 0.1604, 0.0689, 0.3408], ["B", "16j", 0.2469, 0.0717, 0.9485], ["C", "8h", 0, 0.1193, 0.8704]], "relaxed_in": "r²SCAN", "starting_structure": "a calculated one from the Materials Project"}, "ground_state": {"method": "r²SCAN", "program": "dft", "energy_above_hull_meV_per_atom": 0, "magnetic_order": "none"}, "run_times": {"this_property": ["r²SCAN single point with band energies, 5 runs (32 atoms, 45 k-points): from 6 s (bands at 48 k-points) to 17 s (bands at 320 k-points) on 16 vCPUs (AMD EPYC), summing to 66 s.", "r²SCAN single point with band energies (32 atoms, 45 k-points, bands at 2 k-points): 8 s on 4 vCPUs (AMD EPYC).", "BoltzTraP2, band interpolation and Boltzmann transport (32 atoms, 5 bands, 533 irreducible k-points): 5 s on 4 vCPUs (AMD EPYC).", "Together these used 18 vCPU-minutes."]}}